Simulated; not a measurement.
{"formula": "Mo2Te3Se", "space_group": "P3m1", "property": "Seebeck coefficient against doping and temperature", "of": {"carriers": "electrons"}, "method": {"name": "Boltzmann equation at a constant relaxation time, on r²SCAN's bands with spin–orbit coupling and without rVV10", "program": "The DFT code and BoltzTraP2 26.3.1", "known_error": "In our tests on 18 doped crystals with gaps under 1 eV in r²SCAN, it missed 76 measured coefficients by 24 μV/K in the median, and nine in ten by under 100. Our checks add no k-points between the lines that a note describes, so a value can occasionally be off by several times what they show, above all where many bands cross near an edge, as in a supercell."}, "notes": ["The undoped values hang on the gap, and the coefficient above all on the assumption that electrons and holes have the same relaxation time. At 300 K they hold only for a perfect crystal, since a real one's defects can outnumber so few carriers.", "Each mass is that of one parabolic band with as many electrons and the same conductivity or Seebeck coefficient. Those are of the electrons alone, and count the undoped crystal's own among them.", "While one sign of carrier conducts, the coefficient depends on how the relaxation time changes with energy, and not on its length. The second set of values has scattering in proportion to the density of states, which in doped crystals missed measurements by more, nearly always falling short, and sometimes had the wrong sign.", "Doping only moves the Fermi level in the static crystal's bands, which is crude at 10²¹ per cm³. Phonon drag and polarons are left out, and whether the crystal can be so doped or so heated isn't calculated.", "The remaining notes are on the crystal's structure and ground state.", "Without spin–orbit coupling, a narrow gap in r²SCAN+rVV10 of a compound of Sb, Te, Hg or Tl can be too wide as well as too narrow."], "caution": "Some of these results are doubtful; see the notes after them.", "values": {"net_doping_per_cm3": [1e+18, 1e+19, 1e+20, 1e+21], "seebeck_coefficient_microvolt_per_K": {"300 K": [-548, -352, -173, -70], "600 K": [-585, -466, -276, -115], "900 K": [-173, -390, -327, -147]}, "seebeck_coefficient_with_scattering_by_density_of_states_microvolt_per_K": {"300 K": [-492, -295, -117, -29], "600 K": [-507, -386, -197, -52], "900 K": [-83, -299, -249, -81]}, "seebeck_coefficient_by_axis_microvolt_per_K": {"a": {"300 K": [-545, -348, -167, -62], "600 K": [-568, -454, -263, -105], "900 K": [-131, -364, -315, -138]}, "c": {"300 K": [-895, -692, -448, -110], "600 K": [-797, -614, -405, -161], "900 K": [-618, -581, -404, -187]}}, "conductivity_over_relaxation_time_1e18_per_ohm_m_s": {"300 K": [0.034, 0.34, 3.2, 30], "600 K": [0.035, 0.3, 3.0, 27], "900 K": [0.23, 0.36, 2.6, 23]}, "conductivity_over_relaxation_time_by_axis_1e18_per_ohm_m_s": {"a": {"300 K": [0.05, 0.5, 4.7, 38], "600 K": [0.049, 0.42, 4.1, 33], "900 K": [0.31, 0.47, 3.4, 28]}, "c": {"300 K": [0.0011, 0.012, 0.21, 15], "600 K": [0.0076, 0.071, 0.8, 14], "900 K": [0.06, 0.13, 1.1, 13]}}, "undoped_seebeck_coefficient_microvolt_per_K": {"300 K": -381, "600 K": -192, "900 K": -129}, "undoped_seebeck_coefficient_with_scattering_by_density_of_states_microvolt_per_K": {"300 K": -479, "600 K": -137, "900 K": -43}, "undoped_seebeck_coefficient_by_axis_microvolt_per_K": {"a": {"300 K": -383, "600 K": -159, "900 K": -86}, "c": {"300 K": null, "600 K": -806, "900 K": -618}}, "undoped_conductivity_over_relaxation_time_1e18_per_ohm_m_s": {"300 K": 1.1e-05, "600 K": 0.015, "900 K": 0.22}, "undoped_conductivity_over_relaxation_time_by_axis_1e18_per_ohm_m_s": {"a": {"300 K": 1.6e-05, "600 K": 0.022, "900 K": 0.31}, "c": {"300 K": 4.4e-07, "600 K": 0.0023, "900 K": 0.054}}, "undoped_carriers_of_each_sign_per_cm3": {"300 K": 200000000000000.0, "600 K": 3.1e+17, "900 K": 5.1e+18}, "fermi_level_above_the_conduction_band_bottom_eV": {"300 K": [-0.1, -0.04, 0.03, 0.18], "600 K": [-0.26, -0.15, -0.02, 0.16], "900 K": [-0.32, -0.26, -0.09, 0.13]}, "conductivity_mass_in_electron_masses": {"300 K": [0.83, 0.84, 0.88, 0.94], "600 K": [0.92, 0.93, 0.94, 1.0], "900 K": [1.1, 1.1, 1.1, 1.2]}, "seebeck_mass_in_electron_masses": {"300 K": [1.5, 1.5, 1.6, 2.4], "600 K": [1.9, 1.9, 1.9, 2.1], "900 K": [2.0, 2.0, 2.0, 2.0]}, "highest_power_factor_over_relaxation_time_1e10_W_per_m_K2_s": {"300 K": 15, "600 K": 37, "900 K": 51}, "doping_at_that_power_factor_per_cm3": {"300 K": 7e+20, "600 K": 7e+20, "900 K": 7e+20}, "seebeck_coefficient_at_that_power_factor_microvolt_per_K": {"300 K": -84, "600 K": -142, "900 K": -170}, "with_a_coefficient_of_at_least_100_microvolt_per_K": {"highest_power_factor_over_relaxation_time_1e10_W_per_m_K2_s": {"300 K": 14}, "doping_at_that_power_factor_per_cm3": {"300 K": 5e+20}, "seebeck_coefficient_at_that_power_factor_microvolt_per_K": {"300 K": -100}}, "gap_of_these_bands_eV": 0.65}, "structure": {"cell": {"a": 3.481, "c": 13.903}, "sites": [["Mo", "1a", 0, 0, 0], ["Mo", "1b", "1/3", "2/3", 0.4844], ["Te", "1a", 0, 0, 0.3535], ["Te", "1a", 0, 0, 0.6149], ["Te", "1b", "1/3", "2/3", 0.8683], ["Se", "1b", "1/3", "2/3", 0.114]], "relaxed_in": "r²SCAN+rVV10", "starting_structure": "a calculated one from the Materials Project"}, "ground_state": {"method": "r²SCAN+rVV10", "program": "dft", "energy_above_hull_meV_per_atom": 21, "magnetic_order": "none"}, "notes_on_the_results": {"notes": ["The undoped crystal's own electrons and holes change the coefficient by 10 μV/K or more up to 10¹⁸ per cm³ at 600 K and up to 10¹⁹ at 900 K, and the second set's often at heavier doping and lower temperature too. Those values hang on the gap, and on giving electrons and holes the same relaxation time. r²SCAN usually makes a gap too narrow. HSE06 gives these bands a gap of 0.95 eV.", "The bands have a gap of 0.65 eV, against a gap of 0.67 eV without spin–orbit coupling.", "The sums count the calculated bands' states within 1.2 eV of the band edges, with BoltzTraP2's limit on the Fermi function's argument (fd._FD_XMAX) set to 60. For the second set, our script finds the mean squared velocity at each energy in bins of 0.005 meV, on up to eight randomly shifted k-meshes.", "BoltzTraP2 interpolated the bands from 311 k-points that symmetry leaves distinct, and misses further points near the edges by about 1 meV. The crystal's lattice planes lie up to 13.9 Å apart, so each k-point near a band edge was put on a line of 12 across the zone, at right angles to those planes. As a check, the sums were repeated with lines of half as many, and with a Fourier series that is smoother from one line to the next, each time with other random shifts. That changes the given tables of Seebeck coefficients and conductivities by 3% or less, with a coefficient's size taken as at least 86 μV/K and at most 500. Any that it changes by over 5%, or doesn't give, is null, as is an axis's coefficient wherever its conductivity is. So is any mass or power factor that rests on one, or itself changes by over 10%, or whose best doping isn't settled.", "The values without an axis are for grains of all orientations side by side. It can conduct under 5% as well along c as it does at best, so the coefficient there is of little use, and a few carriers of the other sign can set it.", "The highest power factor is sought among the dopings of 10¹⁷ to 10²¹ per cm³ that give the coefficient the carriers' own sign, and leave the Fermi level within 0.5 eV of the gap. At 300 K its coefficient is under 100 μV/K in size, so the carriers' own conduction of heat would leave a poor thermoelectric.", "The remaining notes are on the crystal's structure and ground state.", "Learned potentials relaxed some other structures of this formula and put them higher, and DFT didn't calculate them, so one may still be lower."]}, "run_times": {"this_property": ["r²SCAN single point, 2 runs (6 atoms): 6 s (98 k-points) and 11 s (324 k-points) on 4 vCPUs (Intel Xeon).", "r²SCAN single point with band energies, 2 runs (6 atoms, 225 k-points): 10 s (bands at 8 k-points) and 14 s (bands at 112 k-points) on 4 vCPUs.", "r²SCAN+SOC single point with band energies, 3 runs (6 atoms, 225 k-points): from 29 s (bands at 38 k-points) to 3.8 min (bands at 211 k-points) on 4 vCPUs (Intel Xeon), summing to 5.5 min.", "BoltzTraP2, band interpolation and Boltzmann transport, 3 runs (6 atoms, 18 bands): from 43 s (164 irreducible k-points) to 50 s (311 irreducible k-points) on 4 vCPUs (AMD EPYC), summing to 2.3 min.", "Together these used 34 vCPU-minutes."]}}